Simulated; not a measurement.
{"formula": "CaPd4In", "space_group": "F-43m", "property": "electric field gradients and quadrupole couplings", "method": {"name": "r²SCAN", "program": "our DFT code", "known_error": "In our tests on 74 crystals, 83 quadrupole couplings of various elements lay typically 10% from the measured ones, and within 25% four times in five, though small ones can be far off."}, "notes": ["The gradients are for atoms at rest. Vzz is the tensor's principal value of largest size. A coupling is the size of eQVzz/h, for the isotope's tabulated quadrupole moment Q (Stone, IAEA, INDC(NDS)-0833, 2021).", "Spin–orbit coupling is left out, which can move the gradients at and beside In. In our tests it moved some heavy elements' by next to nothing, and Bi's in Bi₂Se₃ by over half.", "The gradient at Pd is what is left of large parts that cancel. In our repeats of gradients over 0.3 × 10²¹ V/m² that passed our other checks, our DFT code's and VASP's sizes differed by over a quarter at 3 of 36 sites of Pd and 12 of 55 of Pt."], "structure": {"cell": {"a": 7.564}, "sites": [["Ca", "4a", 0, 0, 0], ["Pd", "16e", 0.6245, 0.6245, 0.6245], ["In", "4c", 0.25, 0.25, 0.25]], "relaxed_in": "r²SCAN", "starting_structure": "a calculated one from the Alexandria database"}, "values": {"sites": {"Ca": {"Vzz_1e21_V_per_m2": 0.0}, "Pd": {"Vzz_1e21_V_per_m2": -7.1, "asymmetry": 0.0, "Vzz_axis": "along ⟨111⟩", "isotope": "105Pd", "quadrupole_coupling_size_MHz": 113, "highest_NQR_line_MHz": 34.0}, "In": {"Vzz_1e21_V_per_m2": 0.0}}}, "ground_state": {"method": "r²SCAN", "program": "our DFT code", "energy_above_hull_meV_per_atom": 75, "magnetic_order": "none"}, "notes_on_the_results": {"notes": ["Among the atoms of Pd, Vzz lies along 4 different directions.", "By Löwdin's projections, Pd's d orbitals hold 9.35 electrons, and dxy + dx²−y² − (dxz + dyz)/2 − dz² is +0.09, with z along the axis of Vzz. These counts move charge from anions to cations, so they compare only between sites with like neighbours, and to about 0.03 electron. A positive imbalance makes Vzz more positive, but uneven p orbitals, which aren't counted, often outweigh it."]}, "run_times": {"this_property": ["Our DFT code, r²SCAN single point with electric field gradients, 2 runs (6 atoms): 13 s (12×12×12 k-mesh) and 20 s (15×15×15 k-mesh) on 4 vCPUs (AMD EPYC).", "Our DFT code, r²SCAN single point (6 atoms, 9×9×9 k-mesh): 10 s on 4 vCPUs (AMD EPYC).", "Together these used 2.9 vCPU-minutes."]}}